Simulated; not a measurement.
{"material": "amorphous Sc₀.₈Al₀.₂O₁.₅ on Si", "family": "amorphous insulators on silicon, germanium and other cubic channels", "design": {"channel": "Si", "host": "Sc", "guest": "Al", "share": 0.2, "nitrogen": 0}, "what": "one periodic stack of amorphous Sc₀.₈Al₀.₂O₁.₅ and Si(001), with two interfaces", "formula": "Al10Sc40O91Si88", "method": "A stack is periodic, with two abrupt interfaces on Si(001), and has no native oxide, interlayer, hydrogen or fixed charge. The insulator has just enough extra anions to take the electrons of the faces' cut bonds. The insulator was melted and quenched between the faces by the learned potential PET-MAD, with every mass set to 25 u, under restraints that keep the channel whole, its back bonds free of anions, the anions apart and the film unpolarised. Then r²SCAN relaxed it for up to about eight steps at one k-point, with the channel's inner planes held, and lined up the two sides by the potentials at their atoms. The insulator's edges are medians over 6 cells of the glass alone, which PET-MAD quenched and r²SCAN relaxed. They are from PBE0 with 1/ε∞ of exact exchange, in one snapshot of PET-MAD's zero-point and 300 K vibrations. The channel's edges are HSE06's at r²SCAN's lattice, with the valence edge raised as spin–orbit coupling raises r²SCAN's. The code is our DFT code, but for the channel's lattice and spin–orbit shift and the glass's ε∞, which are VASP's.", "check_against_measurements": {"summary": "This method failed its check, against internal photoemission from one group on 12 channels and photoemission from seven groups on silicon. Between channels, a change in the insulator's conduction edge over the channel's valence edge was 0.68 eV off (root mean square), where 0.5 was allowed and predicting no change gives 0.70. A change of insulator was 0.69 eV off for electrons, against 0.64, and 0.87 for holes, against 0.92. Without silica, both were about twice as far off as predicting no change. Against internal photoemission, the conduction edges of insulators other than silica lay 0.5 eV too low on silicon, on average, and 0.5 eV too high on germanium. Barriers for holes were 0.7 eV too high on average, and Al₂O₃'s and HfO₂'s on silicon 0.9 to 2.3 eV too high. Nine of the alloy channels weren't compared, SiGe among them. The channel's gap, which the barrier for electrons subtracts, is unchecked, as are the density, the permittivity and the bonds.", "properties": {}}, "caveats": ["The potential feels no long-range field, and it sets where the ions near the interface end up, and so the interface's dipole. Melting eight pairs again in r²SCAN moved their mean barriers by up to 0.7 eV, and the standard errors leave that out.", "A stack has a gap if r²SCAN gives it over 0.3 eV at its one k-point. The others are averaged in, and the mean is unsound if they are the majority.", "By our own rule, a cell is partly crystallised if its cations' strongest Bragg peak is over half a perfect crystal's. Glassy ones have 0.15 to 0.4 of it, and some lie between.", "The hybrid's gaps of these glasses can miss those of real films by about 2 eV either way. Silica's is 9.9 eV against a measured 8.9 (Afanas'ev and Stesmans, 2000)."], "against_photoemission": "This very pair wasn't compared. In the check's Sc₂O₃ on Si, the insulator's conduction edge over the channel's valence edge is 0.33 eV below one group's measured value, and the barrier for holes is 0.51 eV above what follows from that group's gap of the insulator. This design may miss by another amount.", "this_stack": {"electron_barrier_ev": 1.336, "hole_barrier_ev": 3.583, "r2scan_gap_at_one_k_point_ev": 0.94}, "mean_of_all_stacks": {"electron_barrier_ev": 1.473, "hole_barrier_ev": 3.447, "percent_with_a_gap": 100.0}, "partly_crystallised": false, "strongest_bragg_peak_of_the_cations": 0.202, "mean_atom_of_the_channel_faces": {"bonds_to_insulator_anions": 2.0, "bonds_to_insulator_cations": 0.062, "bonds_along_the_face": 0.0, "share_with_under_four_bonds": 0.0}, "largest_force_left_ev_angstrom": 0.106, "quench_ps": 13.8, "structure_from_learned_potential": {"lattice_angstrom": [[10.88, 0.0, 0.0], [0.0, 10.88, 0.0], [0.0, 0.0, 31.803]], "sites_fractional": [["Si", 0.0219, 0.023, 0.436], ["Si", 0.2173, 0.2416, 0.4304], ["Si", 0.9735, 0.4833, 0.4285], ["Si", 0.2795, 0.7718, 0.4318], ["Si", 0.4835, 0.9781, 0.4245], ["Si", 0.7696, 0.2751, 0.431], ["Si", 0.5294, 0.5224, 0.4215], ["Si", 0.7317, 0.7291, 0.4325], ["Si", 0.1156, 0.3762, 0.3848], ["Si", 0.369, 0.1301, 0.3882], ["Si", 0.1265, 0.8774, 0.3905], ["Si", 0.3757, 0.6291, 0.3849], ["Si", 0.6342, 0.3745, 0.3829], ["Si", 0.876, 0.124, 0.39], ["Si", 0.6268, 0.8681, 0.3851], ["Si", 0.8698, 0.6259, 0.386], ["Si", 0.9954, 0.2468, 0.3427], ["Si", 0.2484, 0.0008, 0.344], ["Si", 0.0012, 0.7528, 0.3451], ["Si", 0.2487, 0.4994, 0.3435], ["Si", 0.498, 0.2496, 0.3436], ["Si", 0.7521, 0.0002, 0.3446], ["Si", 0.5011, 0.7493, 0.3412], ["Si", 0.7529, 0.5028, 0.3407], ["Si", 0.125, 0.125, 0.2993], ["Si", 0.375, 0.375, 0.2993], ["Si", 0.125, 0.625, 0.2993], ["Si", 0.375, 0.875, 0.2993], ["Si", 0.625, 0.125, 0.2993], ["Si", 0.875, 0.375, 0.2993], ["Si", 0.625, 0.625, 0.2993], ["Si", 0.875, 0.875, 0.2993], ["Si", 0.0, 0.0, 0.2566], ["Si", 0.25, 0.25, 0.2566], ["Si", 0.0, 0.5, 0.2566], ["Si", 0.25, 0.75, 0.2566], ["Si", 0.5, 0.0, 0.2566], ["Si", 0.75, 0.25, 0.2566], ["Si", 0.5, 0.5, 0.2566], ["Si", 0.75, 0.75, 0.2566], ["Si", 0.125, 0.375, 0.2138], ["Si", 0.375, 0.125, 0.2138], ["Si", 0.125, 0.875, 0.2138], ["Si", 0.375, 0.625, 0.2138], ["Si", 0.625, 0.375, 0.2138], ["Si", 0.875, 0.125, 0.2138], ["Si", 0.625, 0.875, 0.2138], ["Si", 0.875, 0.625, 0.2138], ["Si", 0.0, 0.25, 0.171], ["Si", 0.25, 0.0, 0.171], ["Si", 0.0, 0.75, 0.171], ["Si", 0.25, 0.5, 0.171], ["Si", 0.5, 0.25, 0.171], ["Si", 0.75, 0.0, 0.171], ["Si", 0.5, 0.75, 0.171], ["Si", 0.75, 0.5, 0.171], ["Si", 0.125, 0.125, 0.1283], ["Si", 0.375, 0.375, 0.1283], ["Si", 0.125, 0.625, 0.1283], ["Si", 0.375, 0.875, 0.1283], ["Si", 0.625, 0.125, 0.1283], ["Si", 0.875, 0.375, 0.1283], ["Si", 0.625, 0.625, 0.1283], ["Si", 0.875, 0.875, 0.1283], ["Si", 0.0037, 0.0011, 0.084], ["Si", 0.2515, 0.2442, 0.0856], ["Si", 0.0035, 0.4975, 0.0851], ["Si", 0.2489, 0.7518, 0.0855], ["Si", 0.5029, 0.9977, 0.0855], ["Si", 0.7517, 0.2478, 0.0855], ["Si", 0.5088, 0.4937, 0.085], ["Si", 0.7475, 0.7512, 0.0845], ["Si", 0.1313, 0.3677, 0.0425], ["Si", 0.373, 0.1155, 0.0435], ["Si", 0.127, 0.876, 0.0395], ["Si", 0.3834, 0.6255, 0.047], ["Si", 0.6305, 0.3653, 0.04], ["Si", 0.8759, 0.1264, 0.0417], ["Si", 0.6273, 0.8808, 0.0399], ["Si", 0.8784, 0.6275, 0.0434], ["Si", 0.9905, 0.2617, 0.9991], ["Si", 0.2818, 0.9691, 0.9961], ["Si", 0.9781, 0.772, 0.9995], ["Si", 0.239, 0.5218, 0.0074], ["Si", 0.4902, 0.2404, 0.0006], ["Si", 0.7718, 0.9886, 0.996], ["Si", 0.4887, 0.7589, 0.002], ["Si", 0.7848, 0.4759, 0.0022], ["O", 0.5106, 0.5973, 0.7797], ["Al", 0.6059, 0.1339, 0.8243], ["O", 0.9456, 0.9617, 0.7934], ["O", 0.9941, 0.6163, 0.7576], ["Sc", 0.1234, 0.6302, 0.5111], ["O", 0.7587, 0.7338, 0.804], ["Sc", 0.9009, 0.6197, 0.8242], ["O", 0.5938, 0.8188, 0.7394], ["O", 0.2343, 0.689, 0.8062], ["Sc", 0.1836, 0.0132, 0.7095], ["O", 0.897, 0.3787, 0.9853], ["Sc", 0.0577, 0.5963, 0.6054], ["O", 0.6925, 0.4221, 0.63], ["O", 0.0064, 0.0693, 0.6968], ["O", 0.9705, 0.9675, 0.4795], ["O", 0.0381, 0.7568, 0.5525], ["Al", 0.5917, 0.1473, 0.4962], ["O", 0.1996, 0.5198, 0.6422], ["O", 0.1288, 0.6278, 0.0011], ["Sc", 0.3307, 0.2193, 0.7577], ["O", 0.2957, 0.4932, 0.8666], ["Sc", 0.3658, 0.3932, 0.9207], ["Sc", 0.3519, 0.87, 0.9091], ["O", 0.0632, 0.0364, 0.5796], ["O", 0.5075, 0.7407, 0.5405], ["Sc", 0.6066, 0.7871, 0.6684], ["Sc", 0.3019, 0.4376, 0.5902], ["Sc", 0.5772, 0.4429, 0.6773], ["O", 0.6003, 0.1728, 0.8786], ["Sc", 0.6757, 0.3532, 0.8642], ["O", 0.9599, 0.2612, 0.763], ["O", 0.383, 0.8573, 0.9826], ["Sc", 0.8997, 0.1324, 0.9134], ["Sc", 0.4169, 0.9897, 0.6555], ["O", 0.4065, 0.8028, 0.6824], ["Sc", 0.6432, 0.8391, 0.8583], ["O", 0.1933, 0.0771, 0.7734], ["Sc", 0.8487, 0.3103, 0.6285], ["O", 0.7056, 0.6939, 0.6243], ["O", 0.2779, 0.5913, 0.7205], ["O", 0.6892, 0.4392, 0.7452], ["Sc", 0.2228, 0.8863, 0.799], ["O", 0.0231, 0.5493, 0.4702], ["O", 0.5309, 0.9389, 0.9018], ["O", 0.5359, 0.395, 0.8208], ["O", 0.5824, 0.6149, 0.6971], ["Sc", 0.2554, 0.6979, 0.662], ["O", 0.5296, 0.7033, 0.8695], ["O", 0.423, 0.4359, 0.6442], ["Sc", 0.1548, 0.8906, 0.5853], ["Sc", 0.4135, 0.1275, 0.5634], ["Al", 0.5408, 0.4381, 0.7684], ["O", 0.9852, 0.9756, 0.9007], ["O", 0.6626, 0.9634, 0.6651], ["O", 0.2133, 0.2622, 0.7049], ["O", 0.7615, 0.5318, 0.9548], ["O", 0.0619, 0.5267, 0.9114], ["Sc", 0.6613, 0.0232, 0.5994], ["Al", 0.7508, 0.5514, 0.603], ["O", 0.4121, 0.4682, 0.5399], ["Sc", 0.8952, 0.4546, 0.9161], ["O", 0.2657, 0.5143, 0.9564], ["Sc", 0.0238, 0.121, 0.7975], ["O", 0.4782, 0.1441, 0.7899], ["O", 0.7929, 0.7712, 0.4762], ["O", 0.4833, 0.4597, 0.4655], ["O", 0.8731, 0.3788, 0.443], ["Al", 0.3882, 0.3645, 0.4963], ["O", 0.8717, 0.8791, 0.9898], ["O", 0.1537, 0.8486, 0.734], ["O", 0.8233, 0.2941, 0.9006], ["O", 0.2386, 0.3606, 0.7884], ["O", 0.0254, 0.194, 0.9545], ["O", 0.2865, 0.7439, 0.6008], ["Sc", 0.8077, 0.0703, 0.6813], ["O", 0.9037, 0.5027, 0.6057], ["O", 0.7923, 0.1372, 0.621], ["O", 0.3867, 0.0601, 0.7141], ["O", 0.7056, 0.238, 0.4748], ["O", 0.254, 0.9526, 0.8616], ["O", 0.382, 0.878, 0.4416], ["O", 0.7533, 0.8771, 0.5628], ["Sc", 0.143, 0.1568, 0.6136], ["O", 0.7903, 0.5189, 0.8666], ["Sc", 0.0027, 0.7516, 0.7151], ["O", 0.5395, 0.466, 0.8988], ["O", 0.7255, 0.2402, 0.8134], ["Sc", 0.1593, 0.5454, 0.7736], ["O", 0.5409, 0.1424, 0.967], ["O", 0.0562, 0.19, 0.8557], ["O", 0.7313, 0.0783, 0.7407], ["O", 0.1239, 0.1318, 0.4464], ["O", 0.3258, 0.9563, 0.562], ["O", 0.4063, 0.3414, 0.9783], ["O", 0.0053, 0.7436, 0.9483], ["Al", 0.9344, 0.8206, 0.9022], ["Sc", 0.788, 0.9122, 0.7716], ["Sc", 0.171, 0.0901, 0.8956], ["O", 0.8253, 0.7897, 0.7212], ["O", 0.3895, 0.8735, 0.7788], ["Sc", 0.6435, 0.6227, 0.9161], ["O", 0.4917, 0.1097, 0.6194], ["O", 0.2346, 0.7257, 0.9121], ["O", 0.4497, 0.3683, 0.7286], ["O", 0.2471, 0.7123, 0.4769], ["Sc", 0.7789, 0.2664, 0.7541], ["O", 0.1577, 0.5209, 0.5596], ["O", 0.832, 0.265, 0.6904], ["Al", 0.4064, 0.8202, 0.5736], ["O", 0.6462, 0.9766, 0.8139], ["O", 0.5625, 0.0274, 0.463], ["O", 0.5968, 0.0864, 0.5466], ["O", 0.2671, 0.254, 0.8933], ["Sc", 0.0246, 0.2506, 0.702], ["O", 0.2301, 0.0036, 0.6456], ["O", 0.6208, 0.6257, 0.4478], ["Sc", 0.1729, 0.3509, 0.8472], ["Sc", 0.5465, 0.5798, 0.5146], ["Sc", 0.4584, 0.5504, 0.8441], ["Sc", 0.5163, 0.9899, 0.755], ["Sc", 0.6942, 0.6595, 0.7482], ["O", 0.0291, 0.2807, 0.6386], ["O", 0.9971, 0.7334, 0.8593], ["O", 0.5316, 0.8552, 0.6084], ["Sc", 0.2973, 0.4242, 0.6887], ["O", 0.2787, 0.2536, 0.5853], ["O", 0.0732, 0.7317, 0.6548], ["O", 0.5484, 0.6913, 0.9623], ["O", 0.6894, 0.5962, 0.5535], ["O", 0.454, 0.2261, 0.5089], ["Sc", 0.1603, 0.6335, 0.8623], ["O", 0.7505, 0.0454, 0.9466], ["O", 0.0629, 0.5017, 0.8276], ["O", 0.2558, 0.3282, 0.4697], ["Al", 0.597, 0.074, 0.9224], ["Sc", 0.4187, 0.7222, 0.743], ["Al", 0.1396, 0.6314, 0.9454], ["O", 0.2541, 0.0044, 0.9467], ["Sc", 0.8892, 0.8566, 0.5197], ["Al", 0.649, 0.7574, 0.5743], ["O", 0.7723, 0.7838, 0.8983]]}, "structure_after_r2scan": {"lattice_angstrom": [[10.88, 0.0, 0.0], [0.0, 10.88, 0.0], [0.0, 0.0, 31.803]], "sites_fractional": [["Si", 0.0237, 0.0213, 0.4339], ["Si", 0.2179, 0.2398, 0.4288], ["Si", 0.9748, 0.4827, 0.4263], ["Si", 0.2815, 0.7695, 0.4301], ["Si", 0.4833, 0.9769, 0.4234], ["Si", 0.7717, 0.2755, 0.4288], ["Si", 0.5309, 0.5224, 0.4204], ["Si", 0.7333, 0.7288, 0.4315], ["Si", 0.1172, 0.3756, 0.384], ["Si", 0.3702, 0.1298, 0.3878], ["Si", 0.1276, 0.8754, 0.39], ["Si", 0.377, 0.6276, 0.3842], ["Si", 0.6345, 0.3746, 0.3822], ["Si", 0.8768, 0.1227, 0.3894], ["Si", 0.6277, 0.8684, 0.3849], ["Si", 0.8705, 0.6264, 0.3855], ["Si", 0.9956, 0.2465, 0.3422], ["Si", 0.249, 0.0005, 0.3436], ["Si", 0.0016, 0.7529, 0.3444], ["Si", 0.2492, 0.499, 0.3427], ["Si", 0.4979, 0.2494, 0.343], ["Si", 0.7522, 0.0, 0.3439], ["Si", 0.5021, 0.7493, 0.3408], ["Si", 0.7532, 0.5033, 0.3402], ["Si", 0.125, 0.125, 0.2993], ["Si", 0.375, 0.375, 0.2993], ["Si", 0.125, 0.625, 0.2993], ["Si", 0.375, 0.875, 0.2993], ["Si", 0.625, 0.125, 0.2993], ["Si", 0.875, 0.375, 0.2993], ["Si", 0.625, 0.625, 0.2993], ["Si", 0.875, 0.875, 0.2993], ["Si", 0.0, 0.0, 0.2566], ["Si", 0.25, 0.25, 0.2566], ["Si", 0.0, 0.5, 0.2566], ["Si", 0.25, 0.75, 0.2566], ["Si", 0.5, 0.0, 0.2566], ["Si", 0.75, 0.25, 0.2566], ["Si", 0.5, 0.5, 0.2566], ["Si", 0.75, 0.75, 0.2566], ["Si", 0.125, 0.375, 0.2138], ["Si", 0.375, 0.125, 0.2138], ["Si", 0.125, 0.875, 0.2138], ["Si", 0.375, 0.625, 0.2138], ["Si", 0.625, 0.375, 0.2138], ["Si", 0.875, 0.125, 0.2138], ["Si", 0.625, 0.875, 0.2138], ["Si", 0.875, 0.625, 0.2138], ["Si", 0.0, 0.25, 0.171], ["Si", 0.25, 0.0, 0.171], ["Si", 0.0, 0.75, 0.171], ["Si", 0.25, 0.5, 0.171], ["Si", 0.5, 0.25, 0.171], ["Si", 0.75, 0.0, 0.171], ["Si", 0.5, 0.75, 0.171], ["Si", 0.75, 0.5, 0.171], ["Si", 0.125, 0.125, 0.1283], ["Si", 0.375, 0.375, 0.1283], ["Si", 0.125, 0.625, 0.1283], ["Si", 0.375, 0.875, 0.1283], ["Si", 0.625, 0.125, 0.1283], ["Si", 0.875, 0.375, 0.1283], ["Si", 0.625, 0.625, 0.1283], ["Si", 0.875, 0.875, 0.1283], ["Si", 0.0016, 0.0019, 0.0841], ["Si", 0.2513, 0.2453, 0.0855], ["Si", 0.002, 0.4995, 0.0852], ["Si", 0.2485, 0.7514, 0.0847], ["Si", 0.4998, 0.0, 0.0855], ["Si", 0.7491, 0.2496, 0.0852], ["Si", 0.5044, 0.4974, 0.0844], ["Si", 0.7468, 0.751, 0.085], ["Si", 0.1303, 0.371, 0.0429], ["Si", 0.3727, 0.1188, 0.0419], ["Si", 0.1228, 0.8764, 0.0395], ["Si", 0.3777, 0.6245, 0.0435], ["Si", 0.6265, 0.3687, 0.0398], ["Si", 0.8723, 0.1262, 0.0414], ["Si", 0.6188, 0.8749, 0.0412], ["Si", 0.8779, 0.6309, 0.0431], ["Si", 0.99, 0.2649, 0.0006], ["Si", 0.2733, 0.9737, 0.997], ["Si", 0.9756, 0.7741, 0.9982], ["Si", 0.2324, 0.5204, 0.0035], ["Si", 0.4779, 0.2577, 0.9996], ["Si", 0.7614, 0.9819, 0.9996], ["Si", 0.4819, 0.7608, 0.9989], ["Si", 0.7814, 0.4792, 0.0039], ["O", 0.5035, 0.5813, 0.7778], ["Al", 0.6161, 0.1206, 0.8207], ["O", 0.9541, 0.9618, 0.7935], ["O", 0.0257, 0.6192, 0.7307], ["Sc", 0.1287, 0.6228, 0.5093], ["O", 0.796, 0.706, 0.7918], ["Sc", 0.8934, 0.6232, 0.8366], ["O", 0.6006, 0.7957, 0.7403], ["O", 0.2413, 0.6993, 0.8003], ["Sc", 0.1915, 0.0234, 0.7063], ["O", 0.8935, 0.3805, 0.9865], ["Sc", 0.0579, 0.5896, 0.6029], ["O", 0.691, 0.4085, 0.628], ["O", 0.0112, 0.067, 0.6967], ["O", 0.9725, 0.9637, 0.4775], ["O", 0.0423, 0.7451, 0.5512], ["Al", 0.5942, 0.1466, 0.4938], ["O", 0.1979, 0.5138, 0.6412], ["O", 0.12, 0.627, 0.997], ["Sc", 0.3351, 0.211, 0.7564], ["O", 0.2907, 0.5005, 0.8649], ["Sc", 0.3602, 0.3921, 0.9219], ["Sc", 0.3283, 0.8818, 0.911], ["O", 0.0621, 0.0168, 0.5785], ["O", 0.5158, 0.7368, 0.5396], ["Sc", 0.6028, 0.7752, 0.6702], ["Sc", 0.3025, 0.4298, 0.5888], ["Sc", 0.5779, 0.427, 0.6763], ["O", 0.6018, 0.1564, 0.8753], ["Sc", 0.6702, 0.339, 0.8648], ["O", 0.9586, 0.2608, 0.7604], ["O", 0.3745, 0.8627, 0.9816], ["Sc", 0.8773, 0.1268, 0.926], ["Sc", 0.4267, 0.9872, 0.6539], ["O", 0.4118, 0.7912, 0.6826], ["Sc", 0.6273, 0.8517, 0.8651], ["O", 0.1988, 0.079, 0.7725], ["Sc", 0.8379, 0.2845, 0.628], ["O", 0.7071, 0.6877, 0.6241], ["O", 0.2914, 0.5848, 0.718], ["O", 0.6774, 0.4224, 0.7452], ["Sc", 0.231, 0.9003, 0.7963], ["O", 0.025, 0.5498, 0.468], ["O", 0.5107, 0.942, 0.9049], ["O", 0.5292, 0.3835, 0.8214], ["O", 0.5988, 0.5986, 0.6937], ["Sc", 0.2642, 0.6878, 0.6596], ["O", 0.5435, 0.6938, 0.8641], ["O", 0.422, 0.4283, 0.6434], ["Sc", 0.1551, 0.8731, 0.5897], ["Sc", 0.4126, 0.1233, 0.5609], ["Al", 0.5295, 0.4179, 0.7684], ["O", 0.9692, 0.9908, 0.9014], ["O", 0.6137, 0.9655, 0.6785], ["O", 0.2089, 0.2525, 0.7031], ["O", 0.7565, 0.5305, 0.9558], ["O", 0.0416, 0.5344, 0.9053], ["Sc", 0.6599, 0.0138, 0.5951], ["Al", 0.752, 0.5422, 0.6037], ["O", 0.4143, 0.4627, 0.539], ["Sc", 0.8893, 0.4422, 0.9195], ["O", 0.2469, 0.5123, 0.9514], ["Sc", 0.0268, 0.1241, 0.7951], ["O", 0.4954, 0.1383, 0.7837], ["O", 0.7959, 0.7684, 0.4755], ["O", 0.4838, 0.4586, 0.4644], ["O", 0.8753, 0.3781, 0.4413], ["Al", 0.3896, 0.3618, 0.4946], ["O", 0.8667, 0.8816, 0.9874], ["O", 0.168, 0.8546, 0.7297], ["O", 0.8146, 0.2822, 0.903], ["O", 0.24, 0.3632, 0.7855], ["O", 0.0241, 0.2054, 0.9541], ["O", 0.3023, 0.7329, 0.5994], ["Sc", 0.8051, 0.0388, 0.6862], ["O", 0.905, 0.4982, 0.607], ["O", 0.7905, 0.1057, 0.6251], ["O", 0.3872, 0.0629, 0.7114], ["O", 0.707, 0.2377, 0.4725], ["O", 0.2418, 0.9631, 0.8614], ["O", 0.3814, 0.8777, 0.4405], ["O", 0.7577, 0.8694, 0.5619], ["Sc", 0.1393, 0.1449, 0.61], ["O", 0.7791, 0.5092, 0.8708], ["Sc", 0.0148, 0.7793, 0.7043], ["O", 0.5327, 0.461, 0.8987], ["O", 0.7291, 0.2366, 0.8136], ["Sc", 0.156, 0.5574, 0.7657], ["O", 0.5125, 0.1877, 0.9558], ["O", 0.066, 0.203, 0.8498], ["O", 0.7308, 0.0708, 0.7443], ["O", 0.1248, 0.1303, 0.445], ["O", 0.3307, 0.9514, 0.5625], ["O", 0.3851, 0.3654, 0.9845], ["O", 0.0019, 0.7509, 0.9464], ["Al", 0.9346, 0.8312, 0.9011], ["Sc", 0.8017, 0.8977, 0.7725], ["Sc", 0.1572, 0.1071, 0.8953], ["O", 0.8486, 0.8625, 0.7097], ["O", 0.3978, 0.8844, 0.7758], ["Sc", 0.6405, 0.6135, 0.9145], ["O", 0.4958, 0.105, 0.6158], ["O", 0.2281, 0.7279, 0.9096], ["O", 0.4449, 0.3548, 0.7266], ["O", 0.2512, 0.7068, 0.4752], ["Sc", 0.778, 0.2583, 0.7532], ["O", 0.1595, 0.5122, 0.5584], ["O", 0.8238, 0.2519, 0.6897], ["Al", 0.4144, 0.8172, 0.5722], ["O", 0.658, 0.9618, 0.8154], ["O", 0.5624, 0.0245, 0.4622], ["O", 0.6048, 0.0884, 0.5445], ["O", 0.2607, 0.2631, 0.8925], ["Sc", 0.019, 0.2463, 0.6989], ["O", 0.2329, 0.0022, 0.6434], ["O", 0.6221, 0.6253, 0.4467], ["Sc", 0.1705, 0.3619, 0.8432], ["Sc", 0.5501, 0.5748, 0.5138], ["Sc", 0.4574, 0.542, 0.8436], ["Sc", 0.536, 0.9881, 0.7441], ["Sc", 0.6735, 0.628, 0.7517], ["O", 0.0195, 0.2653, 0.6349], ["O", 0.0056, 0.7516, 0.8586], ["O", 0.5402, 0.8525, 0.6078], ["Sc", 0.2954, 0.4154, 0.6874], ["O", 0.2774, 0.2455, 0.583], ["O", 0.091, 0.7508, 0.6444], ["O", 0.5425, 0.7006, 0.9575], ["O", 0.6915, 0.5865, 0.5538], ["O", 0.4553, 0.2228, 0.5069], ["Sc", 0.1637, 0.6475, 0.8562], ["O", 0.7197, 0.0413, 0.9518], ["O", 0.0565, 0.5239, 0.8207], ["O", 0.2566, 0.3264, 0.4683], ["Al", 0.5767, 0.0807, 0.9231], ["Sc", 0.4079, 0.7241, 0.7453], ["Al", 0.1272, 0.6314, 0.941], ["O", 0.2382, 0.0123, 0.9478], ["Sc", 0.8962, 0.8524, 0.5186], ["Al", 0.6557, 0.7483, 0.5737], ["O", 0.7774, 0.7805, 0.8924]]}, "definitions": "The barrier for holes is the channel's valence edge less the insulator's, and that for electrons is the insulator's conduction edge less the channel's. By our own rule, the glass's valence edge passes over one filled level for every 20 anions, which in oxides usually puts it 0.2 to 0.7 eV under the highest, and with nitrogen can put it further. Its conduction edge passes over up to as many empty levels that are spread over fewer than ten atoms.", "run_times": ["r²SCAN and HSE06 on the channel's crystal in our DFT code (8 atoms): 26 s on 16 vCPUs (Intel Xeon).", "melt, quench and vibrations of the glass with PET-MAD, 6 runs (110 atoms): 2,242 to 2,596 s each on 4 vCPUs (AMD EPYC).", "r²SCAN relaxation of the glass in our DFT code, 6 runs (110 atoms): 73 to 520 s each on 16 vCPUs (AMD EPYC, Intel Xeon).", "levels of the glass in our DFT code, once with HSE06 and twice with dielectric-dependent PBE0, 6 runs (110 atoms): 226 to 497 s each on 16 vCPUs (AMD EPYC, Intel Xeon).", "melt and quench of the insulator on the channel with PET-MAD, 10 runs (229 atoms): 603 to 1,257 s each on 16 vCPUs (AMD EPYC, Intel Xeon).", "r²SCAN relaxation of the stack in our DFT code, 10 runs (229 atoms): 97 to 356 s each on 16 vCPUs (AMD EPYC, Intel Xeon)."]}